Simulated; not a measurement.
{"formula": "ScMg2", "space_group": "P6/mmm", "property": "magnetic ground state among collinear orders", "method": {"name": "r²SCAN", "program": "dft", "known_error": "On metals with no moment on V to Ni or in an f shell in our tests, it told rightly whether a magnet has a net moment or is an antiferromagnet in 4 of 7, gave moments to 7 of 18 that have no magnetic order, and made weak magnets' moments several times too large. Its competing phases and elements may have used any of our builds. Put on one zero, their energies agreed within 0.13 meV per atom in nine of ten, but about one magnetic run in fifty ended in another state."}, "notes": ["The moments are spins alone, and a site's is that within a sphere whose radius is about 0.4 of its atom's shortest bond."], "caution": "Some of these results are doubtful; see the notes after them.", "values": {"magnetic_order": "ferromagnetic", "kind_of_order_is_decided_in_this_method": false, "net_moment_μB_per_formula_unit": 0.57, "magnetisation_T": 0.094, "site_moments_μB": {"Sc": 0.3}, "spin_polarisation_at_fermi_level_percent": -3, "list_of_orders": [{"order": "parallel spins", "energy_meV_per_magnetic_atom": 0}, {"order": "no moments", "energy_meV_per_magnetic_atom": 3.3}]}, "structure": {"cell": {"a": 5.051, "c": 3.177}, "sites": [["Sc", "1a", 0, 0, 0], ["Mg", "2d", "1/3", "2/3", 0.5]], "relaxed_in": "r²SCAN", "starting_structure": "a calculated one from the Alexandria database"}, "ground_state": {"method": "r²SCAN", "program": "dft", "energy_above_hull_meV_per_atom": 26}, "notes_on_the_results": {"notes": ["By their coarse meshes of k-points, the list's energies can be several meV off.", "The polarisation is averaged over about 0.1 eV, and is negative since it favours the minority spin.", "Another structure of this formula, one built by analogy in space group I4/mmm, lies 19 meV per atom below the crystal.", "The magnetic order is undecided, since the lowest states are too close to rank with confidence. One of them has no moments, and the values are for another. DFT often gives a metal weak moments that the real one lacks, so this one's may not be real.", "This is the lowest state found from five collinear starts. The list's distances and energies, per Sc, are from rougher runs with fewer k-points, on the structure relaxed from parallel spins. With the two compared states relaxed and with the full k-points, the best other state lies 1.7 meV per Sc higher."]}}